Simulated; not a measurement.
{"formula": "Li8PtO6", "space_group": "R-3", "property": "lattice thermal conductivity", "of": {"temperature_K": 300}, "method": {"name": "the phonons' Boltzmann equation with three-phonon, four-phonon and isotope scattering, and wave-like tunnelling between branches, on forces from r²SCAN", "program": "The DFT code, phono3py 4.13 and FourPhonon 1.3, with our own scripts for the force constants", "known_error": "In our test of r²SCAN near 300 K on 7 crystals with such strongly damped phonons, it was typically a factor of 1.4 from the measured value, and mostly too low."}, "notes": ["The crystal is taken as perfectly ordered, and any mixing of its elements on one kind of site, as in a solid solution, would usually lower the conductivity, and greatly if their masses differ widely.", "The conductivity is a mean over directions, for the perfect lattice as it is at 0 K, whether or not that survives to this temperature.", "The force constants were fitted to the forces in 92 randomly displaced supercells, with Born charges found by perturbation theory with r²SCAN.", "The strongest bonds set the cubic forces' share, which says little of a loosely held atom.", "The carriers' medians are weighted by the heat that each mode carries, and that of the free path needn't be the product of the other two. These medians follow whichever modes still carry the heat, so more scattering can raise them.", "Branches are counted from the lowest at each wavevector.", "The phonons' mesh has 441 wavevectors, and a listed mode's share of the heat is that of all its equivalent wavevectors together. The modes nearest Γ also stand for the longer waves that the mesh misses, so their shares, and those of the lowest frequencies, depend on the mesh.", "Tunnelling between branches is in the conductivity, and is left out of the shares of the heat and of the medians.", "An element's sites are numbered in the order in which the structure lists them.", "Wavevectors q are in the reciprocal axes of the conventional cell.", "The values leave out spin–orbit coupling.", "The remaining notes are on the crystal's structure and ground state.", "In our tests on compounds of Rh, Ir, Pd, Pt or Au with oxygen or a halogen, the gap in r²SCAN was typically 30 to 50% narrower than HSE06's, which may itself be too wide."], "caution": "Some of these results are doubtful; see the notes after them.", "structure": {"cell": {"a": 5.391, "c": 14.95}, "sites": [["Li", "6c", 0, 0, 0.3424], ["Li", "18f", 0.0172, 0.3158, 0.2158], ["Pt", "3a", 0, 0, 0], ["O", "18f", 0.0122, 0.3168, 0.0803]], "relaxed_in": "r²SCAN", "starting_structure": "a calculated one from the Materials Project"}, "values": {"conductivity_W_per_m_K": 5.2, "conductivity_by_axis_W_per_m_K": {"a": 4.9, "b": 4.9, "c": 5.8}, "isotopically_pure_conductivity_W_per_m_K": 5.2, "conductivity_in_100_nm_grains_W_per_m_K": 4.0, "conductivity_by_axis_within_one_100_nm_grain_W_per_m_K": {"a": 3.8, "b": 3.8, "c": 4.4}, "frequency_below_which_heat_is_carried_in_100_nm_grains_cm-1": {"50%": 83, "90%": 311}, "percent_of_heat_by_the_lowest_three_branches_in_100_nm_grains": 83, "lattice_thermal_diffusivity_mm2_per_s": 1.5, "isochoric_heat_capacity_MJ_per_m3_K": 3.51, "heat_carriers": {"median_free_path_nm": 27, "median_speed_km_per_s": 3.7, "median_lifetime_ps": 6.5, "percent_of_heat_capacity_that_carries_half_the_heat": 0.54}, "frequency_below_which_heat_is_carried_cm-1": {"50%": 73, "90%": 244}, "percent_of_heat_by_frequency_cm-1": {"0 to 50": 33, "50 to 100": 38, "100 to 150": 16, "150 to 200": 1, "200 to 250": 1, "250 to 300": 2, "300 to 350": 2, "350 to 400": 1, "over 400": 5}, "percent_of_heat_by_branch": {"1": 27, "2": 37, "3": 24, "4": 0, "5": 1, "6": 1, "7 to 45": 11}, "modes_that_carry_the_most_heat": [{"branch": 2, "at": "q = (1/7, 0, 0)", "equivalent_wavevectors": 6, "frequency_cm-1": 45, "speed_km_per_s": 4.2, "lifetime_ps": 26, "percent_of_heat": 9.2}, {"branch": 3, "at": "q = (1/7, 0, 0)", "equivalent_wavevectors": 6, "frequency_cm-1": 65, "speed_km_per_s": 5.9, "lifetime_ps": 8.5, "percent_of_heat": 5.9}, {"branch": 3, "at": "q = (1/7, 0, 1/3)", "equivalent_wavevectors": 6, "frequency_cm-1": 82, "speed_km_per_s": 5.9, "lifetime_ps": 6.5, "percent_of_heat": 3.6}, {"branch": 3, "at": "q = (0, 1/7, 1/3)", "equivalent_wavevectors": 6, "frequency_cm-1": 81, "speed_km_per_s": 5.7, "lifetime_ps": 6.5, "percent_of_heat": 3.4}, {"branch": 2, "at": "q = (0, 0, 1/3)", "equivalent_wavevectors": 2, "frequency_cm-1": 31, "speed_km_per_s": 4.2, "lifetime_ps": 39, "percent_of_heat": 3.3}, {"branch": 1, "at": "q = (0, 0, 1/3)", "equivalent_wavevectors": 2, "frequency_cm-1": 31, "speed_km_per_s": 4.2, "lifetime_ps": 39, "percent_of_heat": 3.3}, {"branch": 1, "at": "q = (1/7, 0, 0)", "equivalent_wavevectors": 6, "frequency_cm-1": 35, "speed_km_per_s": 3.4, "lifetime_ps": 14, "percent_of_heat": 3.2}, {"branch": 1, "at": "q = (0, 1/7, 1/3)", "equivalent_wavevectors": 6, "frequency_cm-1": 46, "speed_km_per_s": 3.6, "lifetime_ps": 14, "percent_of_heat": 3.0}], "heat_capacity_weighted_anharmonic_linewidth_percent_of_frequency": 4.1, "cubic_forces_at_classical_thermal_displacements_percent_of_harmonic": 19, "four_phonon_percent_of_heat_carrying_phonons_scattering": 10, "tunnelling_percent_of_conductivity": 16}, "ground_state": {"method": "r²SCAN", "program": "dft", "energy_above_hull_meV_per_atom": 0, "magnetic_order": "none"}, "notes_on_the_results": {"notes": ["The conductivity would be 10% higher without four-phonon scattering, and unchanged in the relaxation-time approximation.", "Our own correction for the longest sound waves, which phono3py's mesh samples poorly, gives 16% of the conductivity.", "The grains' walls are taken to scatter every phonon. The conductivity in grains includes 0.83 W/(m K) of tunnelling, which was calculated again with the walls' scattering added to the modes' widths. The values by axis within one grain include tunnelling.", "Tunnelling isn't calculated again for the mean values without four-phonon scattering and with one isotope of each element, but is held at 0.83 W/(m K).", "By the fitted force constants, the lowest optical mode at Γ is 197 cm⁻¹, with 54% of its kinetic energy on Li (38% on Li1 and 16% on Li2) and 46% on O; and the lowest mode of the waves that double the cell, at q = (1/2, 0, 1/2), is 90 cm⁻¹, with 60% of its kinetic energy on Pt, 24% on O and 16% on Li. A mode can be low because its atoms are heavy, so these shares needn't show which atom is held most loosely.", "At 300 K its phonons are strongly damped. Heat then also shifts their frequencies, which is left out, and can change the value by a third or more.", "A separate calculation of its harmonic spectrum, by frozen waves, found no imaginary mode at its own wavevectors."]}, "run_times": {"this_property": ["Drawing of randomly displaced supercells: 2 s on 4 vCPUs (AMD EPYC).", "r²SCAN single point, 72 runs: from 5 s (75 atoms, 6 k-points) to 10 s (75 atoms, 9 k-points) on 16 vCPUs, summing to 8.9 min.", "r²SCAN single point, 24 runs: from 6 s (45 atoms, 9 k-points) to 17 s (60 atoms, 9 k-points) on 4 vCPUs (AMD EPYC), summing to 4.9 min.", "r²SCAN DFPT permittivity and Born charges with their ground state (15 atoms, 5×5×5 k-mesh, further k-points of its own for the field's response): 9 s on 16 vCPUs (AMD EPYC).", "phono3py and FourPhonon, phonon Boltzmann transport with three-phonon scattering and randomly sampled four-phonon processes, after a fit of force constants to given forces (15 atoms, 441 three-phonon q-points): 8.6 min on 16 vCPUs (AMD EPYC).", "Together these used 5.0 vCPU-hours."]}}